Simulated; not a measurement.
{"formula": "Ta6Fe7", "space_group": "R-3m", "property": "relaxed structure and formation energy", "method": {"name": "r²SCAN", "program": "dft", "known_error": "On magnetic metals in our tests, it missed measured formation enthalpies by 0.08 eV per atom and volumes by 2% on average."}, "notes": ["A learned potential took the relaxation's first steps, and DFT finished it. No distortion of lower symmetry was looked for, except any that an order of spins or orbitals brings, so the crystal may be unstable against one.", "The values with spin–orbit coupling rest on a further run, with no atom moved and the spins started along c. All the others leave it out.", "The hull is built from a list of measured and predicted phases of these elements, in the same method. Most of those were relaxed by a learned potential and then loosely by DFT, which in a few left the potential's cell as it was.", "In our tests the cohesive energies of 22 transition metals missed by 0.4 eV per atom on average, and a compound carries its elements' errors in proportion.", "The states at the Fermi level are averaged over about 0.1 eV.", "A label such as Ta1 counts that element's sites, in the structure's order.", "The formation energy is relative to bcc Ta and ferromagnetic bcc Fe.", "Our list of phases has no other structure of this formula, so none was compared.", "r²SCAN puts the magnetic metals Cr, Fe and Co too low in energy beside many of their compounds, so one that has been made can seem unstable, most of all where that element is among its competing phases. In our tests, the formation energies of CoSb, Co₂P, Zr₂Co, HfCo₂, FeGe, FeSi and Cr₃Si lay about 0.1 to 0.2 eV per atom above measured ones, but those of Pt's alloys with Cr or Fe (CrPt₃, FePt, FePt₃ and Fe₃Pt) lay about as far below.", "r²SCAN can give a metal moments that are too large, or that the real one lacks, and can choose the wrong order."], "structure": {"cell": {"a": 4.891, "c": 26.875}, "sites": [["Ta", "6c", 0, 0, 0.1678], ["Ta", "6c", 0, 0, 0.3482], ["Ta", "6c", 0, 0, 0.452], ["Fe", "3a", 0, 0, 0], ["Fe", "18h", 0.1674, 0.8326, 0.9254]], "relaxed_in": "r²SCAN", "before_relaxation": {"source": "a calculated one from the Materials Project", "space_group": "R-3m", "cell": {"a": 4.862, "c": 26.223}, "sites": [["Ta", "6c", 0, 0, 0.1664], ["Ta", "6c", 0, 0, 0.3453], ["Ta", "6c", 0, 0, 0.4494], ["Fe", "3a", 0, 0, 0], ["Fe", "18h", 0.1649, 0.8351, 0.925]]}}, "values": {"formation_energy_eV_per_atom": -0.094, "energy_above_hull_meV_per_atom": 0, "cohesive_energy_eV_per_atom": 6.28, "band_gap_eV": 0.0, "states_at_fermi_level_per_eV_per_atom": 0.78, "unenhanced_sommerfeld_coefficient_mJ_per_K2_per_mol_of_atoms": 1.83, "density_g_per_cm3": 13.21, "volume_Å3_per_atom": 14.28, "magnetic_order": "antiferromagnetic", "kind_of_order_is_decided_in_this_method": true, "net_moment_μB_per_formula_unit": 0.0, "formation_energy_with_spin_orbit_eV_per_atom": -0.1, "band_gap_with_spin_orbit_eV": 0.0, "states_at_fermi_level_with_spin_orbit_per_eV_per_atom": 0.78, "dimensions_of_bonding": 3, "is_polar": false, "nearest_neighbours_Å": {"Fe–Fe": 2.44, "Ta–Ta": 2.58, "Ta–Fe": 2.72}, "neighbours": {"Ta1": "6 Fe (3 at 2.82 and 3 at 2.88 Å) and 9 Ta (3 at 2.82, 3 at 3.09 and 3 at 3.12 Å)", "Ta2": "12 Fe (3 at 2.79, 3 at 2.85 and 6 at 2.93 Å) and 4 Ta (1 at 2.79 and 3 at 2.93 Å)", "Ta3": "8 Ta at 2.58 to 3.12 Å and 6 Fe at 2.72 Å", "Fe1": "6 Fe at 2.46 Å and 6 Ta at 2.85 Å [icosahedron]", "Fe2": "5 Fe (2 at 2.44 and 3 at 2.46 Å) and 7 Ta at 2.72 to 2.93 Å [icosahedron]"}, "lowest_mixture_of_other_formulas": [{"formula": "Ta19Fe20", "space_group": "P-3m1", "share_of_atoms": 0.833, "formation_energy_eV_per_atom": -0.091, "structure_is_by_analogy": true}, {"formula": "TaFe2", "space_group": "P6_3/mmc", "share_of_atoms": 0.167, "formation_energy_eV_per_atom": -0.083, "structure_is_from": "the Materials Project"}], "energy_above_that_mixture_meV_per_atom": -4}, "notes_on_the_results": {"notes": ["The relaxed crystal is itself among the listed phases, one from the Materials Project, and the Materials Project or the COD lists a sample in its space group."]}, "run_times": {"relaxation_and_ground_state": ["r²SCAN single point, 5 runs (13 atoms): from 14 s (256 k-points, light settings) to 79 s (256 k-points, spin-polarised, light settings) on 4 vCPUs, summing to 3.7 min.", "r²SCAN single point, 22 runs (spin-polarised): from 13 s to 6.0 min (both of those: 13 atoms, 256 k-points, light settings) on 16 vCPUs (AMD EPYC), summing to 49 min.", "r²SCAN single point (13 atoms, 256 k-points, spin-polarised, light settings): 4.4 min on 32 vCPUs (AMD EPYC).", "r²SCAN relaxation, 3 runs (spin-polarised): from 77 s (13 atoms, 256 k-points, 6 steps) to 4.0 min (13 atoms, 256 k-points, 7 steps) on 16 vCPUs (AMD EPYC), summing to 7.7 min.", "r²SCAN single point, with its SCF unconverged (13 atoms, 256 k-points, spin-polarised, light settings): 5.3 min on 16 vCPUs (AMD EPYC).", "r²SCAN single point with band energies (26 atoms, 256 k-points, bands at 88 k-points, spin-polarised): 2.7 min on 16 vCPUs (AMD EPYC).", "r²SCAN single point with density of states (26 atoms, 64 k-points, 512-point k-mesh for the density of states, spin-polarised): 51 s on 16 vCPUs (AMD EPYC).", "r²SCAN+SOC single point with density of states (26 atoms, 64 k-points, 512-point k-mesh for the density of states): 10 min on 16 vCPUs (AMD EPYC).", "Together these used 23 vCPU-hours."]}}